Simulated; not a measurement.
{"formula": "Y2Ir5InGa2", "space_group": "P4/mbm", "property": "Mössbauer parameters", "of": {"nucleus": "193Ir"}, "method": {"name": "r²SCAN", "program": "dft", "known_error": "These runs use's own PAW data, which differ from the ground state's."}, "notes": ["Spin–orbit coupling is left out, which can move the gradients at and beside Ir and In. In our tests it moved some heavy elements' by next to nothing, and Bi's in Bi₂Se₃ by over half.", "Where the asymmetry is near 1, the signs and Vzz's axis say little."], "caution": "Some of these results are doubtful; see the notes after them.", "structure": {"cell": {"a": 9.724, "c": 3.632}, "sites": [["Y", "4g", 0.175, 0.675, 0], ["Ir", "2c", 0, 0.5, 0.5], ["Ir", "8j", 0.0673, 0.2098, 0.5], ["In", "2a", 0, 0, 0], ["Ga", "4g", 0.3765, 0.8765, 0]], "relaxed_in": "r²SCAN", "starting_structure": "a calculated one from the Alexandria database"}, "values": {"sites": {"Ir1": {"isomer_shift_mm_per_s": 0.06, "quadrupole_splitting_mm_per_s": 2.4, "Vzz_1e21_V_per_m2": 13.7, "asymmetry": 0.94, "Vzz_axis": "along c"}, "Ir2": {"isomer_shift_mm_per_s": -0.59, "quadrupole_splitting_mm_per_s": 2.26, "Vzz_1e21_V_per_m2": 14.1, "asymmetry": 0.47, "Vzz_axis": "along c"}}, "mean_isomer_shift_mm_per_s": -0.46}, "ground_state": {"method": "r²SCAN", "program": "dft", "energy_above_hull_meV_per_atom": 57, "magnetic_order": "none"}, "notes_on_the_results": {"notes": ["The parameters are for atoms at rest. Velocities are for the γ ray of 73 keV. The splitting has the sign of eQVzz, for the ground level's tabulated quadrupole moment Q of +751 mb (Stone, IAEA, INDC(NDS)-0833, 2021). A site's number counts its element's sites in the structure's order.", "At Ir1, a coarser mesh of k-points changes the quadrupole splitting by 0.22 mm/s.", "At Ir2, a coarser mesh of k-points changes the quadrupole splitting by 0.20 mm/s.", "By Löwdin's projections in the DFT code, Ir1's d orbitals hold 8.11 electrons, and dxy + dx²−y² − (dxz + dyz)/2 − dz² is −0.03, with z along the axis of Vzz; Ir2's d orbitals hold 8.15 electrons, and dxy + dx²−y² − (dxz + dyz)/2 − dz² is −0.03, with z along the axis of Vzz. These counts move charge from anions to cations, so they compare only between sites with like neighbours, and to about 0.03 electron. A positive imbalance makes Vzz more positive, but uneven p orbitals, which aren't counted, often outweigh it.", "The isomer shift is against Ir metal, from the density at the nucleus by a straight line that is fitted to the measured shifts of 7 sites. So few sites make the known error itself unsure, and five of them are complex ions, which we calculated in salts of our own choice."]}, "run_times": {"this_property": ["r²SCAN single point with electric field gradients (20 atoms, 550 k-points): 2.5 min on 4 vCPUs (Intel Xeon).", "r²SCAN single point with electric field gradients on a coarser k-mesh as a check (20 atoms, 252 k-points): 1.8 min on 4 vCPUs (Intel Xeon).", "r²SCAN single point (20 atoms, 252 k-points): 78 s on 16 vCPUs (Intel Xeon).", "Together these used 38 vCPU-minutes."]}}